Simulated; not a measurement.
{"formula": "ZrBe", "space_group": "Cmcm", "property": "orbital make-up of the electronic states", "method": {"name": "r²SCAN, with Löwdin's projections of the states", "program": "our DFT code", "known_error": "In our tests on 61 crystals, our DFT code and VASP agreed within 0.05 eV on a centre and 1 point on a share nine times in ten, but another choice of orbitals often changes a share by 10 to 60% of itself, and typically moves a centre by 0.1 eV, or by 0.3 for an early metal's d and 0.7 for a metal's p."}, "notes": ["Our DFT code projects the states on free atoms' orbitals, made orthogonal by Löwdin's method, and our own script averages over energy, so counts and shares are approximate.", "A shell's centre is the mean energy of the middle 80% of its filled states, over all its element's atoms, and its marks are the means around their 10% and 90% points. Its count includes its share of the bonds, so a formally empty shell has one too.", "Energies are from the Fermi level, and states are counted down to −17 eV. A shell may have gaps between its marks, so its centre is a mean and needn't be a level. Weight in a distant band can pull a mark far out, and the centre too.", "Densities of states are of both spins, and are converged to about 5%, except beside narrow peaks and in dips. Those at the Fermi level are averaged over about 0.1 eV, so beside a steep edge they take in its tail.", "The rest of the states lies in shells that aren't named, such as most elements' outer s, or in no orbital, as between the atoms. Most metals' empty p shells aren't projected on, so their neighbours' counts and shares take in part of that weight.", "The remaining notes are on the crystal's structure and ground state.", "r²SCAN can give a metal moments that are too large, or that the real one lacks, and can choose the wrong order."], "caution": "The crystal's structure or ground state is in some doubt; see the notes after the results.", "structure": {"cell": {"a": 3.348, "b": 10.267, "c": 3.778}, "sites": [["Zr", "4c", 0, 0.1495, 0.25], ["Be", "4c", 0, 0.441, 0.25]], "relaxed_in": "r²SCAN", "starting_structure": "a calculated one from the Open Quantum Materials Database"}, "values": {"filled_shells": {"Zr 4d": {"electrons_per_atom": 2.9, "centre_eV": -1.41, "lower_mark_eV": -3.6, "upper_mark_eV": -0.3}}, "states_at_the_fermi_level_per_eV_per_atom": 0.72, "mean_states_per_eV_per_atom_in_ranges_from_the_fermi_level": {"−1.5 to 0 eV": 0.93, "−0.3 to 0 eV": 0.82, "0 to 0.3 eV": 0.79, "0 to 1.5 eV": 0.61}, "shares_at_the_fermi_level_percent": {"Zr 4d": 66, "the rest": 34}, "states_at_the_fermi_level_per_eV_per_atom_of_its_element": {"Zr 4d": 0.95}}, "ground_state": {"method": "r²SCAN", "program": "our DFT code", "energy_above_hull_meV_per_atom": 64, "magnetic_order": "antiferromagnetic", "kind_of_order_is_decided_in_this_method": false}, "notes_on_the_results": {"notes": ["Within 1.5 eV of the Fermi level the density of states, per eV and atom and averaged over about 0.1 eV, is highest (1.22) at −0.60 eV. It stays above half of that from −1.68 to +0.68 eV, which reaches beyond those 1.5 eV. Within 1.5 eV of the Fermi level it is lowest (0.29) at +1.45 eV.", "The remaining notes are on the crystal's structure and ground state.", "Another structure of this formula, one built by analogy with a form of ZrZn, in space group Pm-3m, lies 32 meV per atom below the crystal.", "The magnetic order is undecided, since the lowest states are too close to rank with confidence."]}, "run_times": {"this_property": ["Our DFT code, r²SCAN single point with density of states (8 atoms, 440 k-points, 2,380-point k-mesh for the density of states, spin-polarised): 36 s on 16 vCPUs (AMD EPYC)."]}}